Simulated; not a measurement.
{"formula": "Ba2Pd3GaSn4", "space_group": "P-4m2", "property": "Bader charges", "method": {"name": "r²SCAN, with Bader's analysis of the density", "program": "our DFT code", "known_error": "In our tests on over 100 crystals, our DFT code's and VASP's mean charges of an element differed by 0.01 e in the median, and by about 0.3 e at most, in perchlorates, where our DFT code's match a calculation with all the electrons."}, "notes": ["Sites are numbered by element in the order of the structure's list, and are given only where an element's atoms differ by 0.05 e or more.", "A Bader charge is not an oxidation state: in a salt it's usually smaller, and in an alloy it also counts how the atoms share the space.", "Our own script averages the atoms' charges, and gives any maximum of the density on a bond between two like atoms of a non-metal or metalloid to those atoms.", "Electrons between the atoms, as in an electride, count as an atom's unless the density has a maximum there.", "The values leave out spin–orbit coupling."], "structure": {"cell": {"a": 4.724, "c": 11.125}, "sites": [["Ba", "2g", 0, 0.5, 0.247], ["Pd", "1a", 0, 0, 0], ["Pd", "2g", 0, 0.5, 0.6237], ["Ga", "1b", 0.5, 0.5, 0], ["Sn", "1c", 0.5, 0.5, 0.5], ["Sn", "1d", 0, 0, 0.5], ["Sn", "2g", 0, 0.5, 0.8685]], "relaxed_in": "r²SCAN", "starting_structure": "a calculated one from the Alexandria database"}, "values": {"mean_charges_e": {"Ba": 1.27, "Pd": -0.85, "Ga": -0.15, "Sn": 0.04}, "charges_of_unlike_sites_e": {"Pd1": -0.74, "Pd2": -0.91, "Sn1": 0.19, "Sn2": 0.18, "Sn3": -0.1}, "mean_basin_volumes_Å3": {"Ba": 26.5, "Pd": 24.3, "Ga": 21.1, "Sn": 25.3}}, "ground_state": {"method": "r²SCAN", "program": "our DFT code", "energy_above_hull_meV_per_atom": 38, "magnetic_order": "none"}, "run_times": {"this_property": ["Our DFT code, r²SCAN single point with Bader charges (10 atoms, 384 k-points): 42 s on 4 vCPUs (AMD EPYC)."]}}